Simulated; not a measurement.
{"material": "RhO₂ on GaP(110)", "family": "metallic compounds on III–V and II–VI semiconductors", "design": {"semiconductor": "GaP", "face": "(110)", "contact": "RhO2"}, "name": "RhO₂ on GaP(110)", "semiconductor": "GaP", "semiconductor_face": "(110)", "contact": "RhO2", "contact_structure": "relaxed from COD 1538934", "contact_space_group": "P4_2/mnm", "spin": "none, so any magnetic order is left out", "terminating_element": null, "segregated_element": null, "method": "Periodic cells of alternating semiconductor and contact, each with two interfaces and its own orientation of the contact, which takes the strain. The learned potential PET-MAD chose each cell's endings and arrangement. Our DFT code then relaxed all but the semiconductor's middle in r²SCAN (PAW, 480 eV). A barrier joins r²SCAN's Fermi level to the bulk's HSE06 band edges through the electrostatic potential in that middle, with spin–orbit coupling in the valence edge. It and the interface energy are means of the cell's two interfaces. The interface energy is against the bulk semiconductor and the strained contact, whose strain energy is the learned potential's, at the chemical potentials given, and against the pure element for any added atoms. A relaxation has settled once its forces are under 0.12 eV/Å and the next step promises under 0.03 eV, or once they are under 0.35 eV/Å and two steps have gained under 0.03 eV.", "check_against_measurements": {"summary": "This method failed its comparison with measurements on such contacts. Against 47 published barriers of cleanly laid contacts on III–V crystals, nearly all pure metals and two on an antimony-covered face, it was 0.30 eV off (root mean square), and 0.19 eV too low on average. The difference between two contacts on one crystal was 0.22 eV off, which is worse than the 0.17 eV of predicting none, though the difference between two semiconductors under one metal did beat that. These compounds, the ordered alloys and interface energies are unchecked. So these values are this method's, and aren't known to be a real contact's.", "properties": {}}, "notes": ["every interface is clean and at 0 K; the search lets the outer 3 to 4 Å of each crystal mix, which for a reactive metal can take up most or all of the contact, as that may be only 11 Å thick", "the search is short and can miss the lowest arrangement, and the barriers have no image lowering or band bending", "the k-mesh is shifted to leave out the zone's centre, so states at a band's very edge aren't sampled; a negative barrier means that the Fermi level lies in the band, and its size is rough", "VASP supplied the band edges' small steps from the k-mesh to the true extrema, and the spin–orbit shift"], "caution": "Some of these results are doubtful; see the notes after them.", "electron_barrier_eV": 1.13, "hole_barrier_eV": 1.1, "hse06_band_gap_eV": 2.23, "interface_energy_J_per_m2": -3.24, "values_are": "means over the cells", "cells_without_a_result": 0, "barrier_standard_error_eV": 0.95, "barrier_standard_error_is": "from the difference between a cell's two interfaces", "chemical_potentials_against_the_elements_eV": {"Ga": -0.53, "P": -0.53, "Rh": -1.43, "O": -0.71}, "cells": [{"contact_face": "(100)", "contact_strains_percent": [1.9, -0.8], "area_angstrom2": 42.0, "formula": "Ga25O39P26Rh15", "electron_barrier_eV": 1.13, "hole_barrier_eV": 1.1, "interface_energy_J_per_m2": -3.24, "rough_electron_barriers_at_the_semiconductors_upper_and_lower_faces_from_the_field_in_its_middle_eV": [2.08, 0.19], "k_mesh": [6, 4, 1], "largest_force_eV_per_angstrom": 0.118, "relaxation_settled": true, "thickest_mixed_layer_angstrom": 2.6, "contact_atoms": 54, "contact_atoms_over_3.6_angstrom_from_the_semiconductors": 26, "structure_from_the_learned_potential": {"lattice_angstrom": [[0.0, 5.45, 0.0], [-7.707, 0.0, 0.0], [-0.372, 0.02, 37.261]], "species": ["O", "O", "O", "O", "O", "O", "Rh", "Rh", "Rh", "O", "O", "Ga", "O", "O", "P", "O", "P", "O", "Ga", "O", "O", "P", "P", "Ga", "Ga", "Ga", "Ga", "P", "P", "Ga", "P", "Ga", "P", "Ga", "P", "Ga", "P", "Ga", "P", "Ga", "P", "Ga", "P", "Ga", "P", "Ga", "P", "Ga", "P", "Ga", "P", "Ga", "P", "Ga", "P", "Ga", "P", "P", "P", "Ga", "Ga", "Ga", "P", "P", "Ga", "O", "P", "Ga", "O", "P", "O", "O", "O", "O", "O", "Rh", "Rh", "Rh", "O", "O", "O", "O", "O", "O", "Rh", "Rh", "Rh", "O", "O", "O", "O", "O", "O", "Rh", "Rh", "Rh", "O", "O", "O", "O", "O", "O", "Rh", "Rh", "Rh"], "cartesian_positions_angstrom": [[-1.874, 4.18, -15.89], [-4.443, 2.306, -15.856], [-6.958, 0.485, -15.837], [-7.033, 3.252, -15.16], [-1.879, 1.449, -14.983], [-4.49, 5.198, -14.912], [-7.608, 1.601, -14.432], [-5.274, 3.234, -14.389], [-2.564, 5.153, -14.377], [-0.665, 5.338, -13.327], [-3.521, 3.379, -13.253], [-5.274, 0.952, -13.254], [-6.079, 4.495, -12.84], [-0.444, 2.861, -12.777], [-7.563, 4.295, -12.568], [-3.478, 0.326, -12.516], [-3.342, 4.274, -11.988], [-5.77, 1.686, -11.408], [-1.619, 2.923, -11.221], [-0.131, 4.344, -11.007], [-4.29, 4.153, -10.785], [-5.771, 1.353, -9.862], [-1.917, 1.341, -9.598], [-7.666, 5.531, -9.459], [-3.948, 5.47, -9.412], [-5.773, 2.757, -7.871], [-1.916, 2.714, -7.652], [-0.002, 4.072, -7.676], [-3.831, 4.066, -7.61], [-3.875, 0.024, -5.731], [-5.782, 1.401, -5.872], [0.029, 0.008, -5.755], [-1.918, 1.34, -5.764], [-1.927, 2.725, -3.854], [-3.854, 4.088, -3.854], [-5.781, 2.725, -3.854], [0.0, 4.088, -3.854], [0.0, 0.0, -1.927], [-1.927, 1.362, -1.927], [-3.854, 0.0, -1.927], [-5.781, 1.362, -1.927], [-5.781, 2.725, 0.0], [0.0, 4.088, 0.0], [-1.927, 2.725, 0.0], [-3.854, 4.088, 0.0], [-3.854, 0.0, 1.927], [-5.781, 1.362, 1.927], [0.0, 0.0, 1.927], [-1.927, 1.362, 1.927], [-1.927, 2.725, 3.854], [-3.854, 4.088, 3.854], [-5.781, 2.725, 3.854], [0.0, 4.088, 3.854], [-0.002, 0.006, 5.814], [-1.932, 1.362, 5.786], [-3.854, -0.005, 5.799], [-5.78, 1.361, 5.748], [-3.866, 4.065, 7.696], [-0.022, 4.077, 7.72], [-5.819, 2.71, 7.692], [-1.935, 2.722, 7.744], [-3.853, 5.566, 9.527], [-5.809, 1.365, 9.522], [-1.854, 1.336, 9.666], [-7.514, 5.242, 9.777], [-6.003, 4.111, 10.716], [-4.646, 4.31, 11.359], [-2.473, 2.371, 11.63], [-4.253, 2.847, 11.821], [-0.357, 4.418, 12.008], [-1.913, 4.139, 12.307], [-7.536, 0.324, 12.483], [-4.73, 5.05, 12.777], [-7.381, 3.257, 12.876], [-2.212, 1.428, 13.136], [-5.516, 3.392, 13.893], [-2.93, 5.182, 13.888], [-0.411, 1.554, 13.944], [-3.702, 3.502, 14.62], [-6.244, 1.708, 14.618], [-1.173, 5.393, 14.768], [-6.282, 4.431, 15.303], [-3.71, 0.774, 15.311], [-1.133, 2.654, 15.337], [-5.514, 0.652, 16.096], [-2.957, 2.458, 16.115], [-0.381, 4.273, 16.153], [-2.217, 4.125, 16.931], [-7.332, 0.5, 16.922], [-4.769, 2.309, 16.912], [-4.775, 5.03, 17.578], [-2.207, 1.401, 17.578], [-7.334, 3.214, 17.586], [-2.96, 5.185, 18.383], [-0.383, 1.553, 18.372], [-5.512, 3.36, 18.378], [-3.691, 3.499, 19.163], [-1.133, 5.339, 19.139], [-6.253, 1.675, 19.138], [-3.681, 0.77, 19.87], [-1.134, 2.595, 19.853], [-6.251, 4.404, 19.849], [-5.519, 0.656, 20.622], [-2.956, 2.452, 20.668], [-0.409, 4.302, 20.59]]}, "structure_relaxed_in_r2scan": {"lattice_angstrom": [[0.0, 5.45, 0.0], [-7.707, 0.0, 0.0], [-0.414, 0.044, 37.24]], "species": ["O", "O", "O", "O", "O", "O", "Rh", "Rh", "Rh", "O", "O", "Ga", "O", "O", "P", "O", "P", "O", "Ga", "O", "O", "P", "P", "Ga", "Ga", "Ga", "Ga", "P", "P", "Ga", "P", "Ga", "P", "Ga", "P", "Ga", "P", "Ga", "P", "Ga", "P", "Ga", "P", "Ga", "P", "Ga", "P", "Ga", "P", "Ga", "P", "Ga", "P", "Ga", "P", "Ga", "P", "P", "P", "Ga", "Ga", "Ga", "P", "P", "Ga", "O", "P", "Ga", "O", "P", "O", "O", "O", "O", "O", "Rh", "Rh", "Rh", "O", "O", "O", "O", "O", "O", "Rh", "Rh", "Rh", "O", "O", "O", "O", "O", "O", "Rh", "Rh", "Rh", "O", "O", "O", "O", "O", "O", "Rh", "Rh", "Rh"], "cartesian_positions_angstrom": [[-1.804, 4.083, -15.863], [-4.412, 2.245, -15.871], [-6.928, 0.417, -15.865], [-7.022, 3.228, -15.178], [-1.872, 1.41, -14.987], [-4.463, 5.132, -14.948], [-7.575, 1.555, -14.461], [-5.26, 3.158, -14.404], [-2.533, 5.09, -14.393], [-0.643, 5.289, -13.38], [-3.533, 3.315, -13.241], [-5.253, 0.854, -13.433], [-6.065, 4.451, -12.868], [-0.435, 2.827, -12.805], [-7.547, 4.259, -12.602], [-3.492, 0.287, -12.532], [-3.361, 4.241, -12.005], [-5.81, 1.732, -11.361], [-1.622, 2.913, -11.289], [-0.138, 4.343, -11.042], [-4.298, 4.136, -10.785], [-5.791, 1.352, -9.857], [-1.929, 1.332, -9.638], [-7.668, 5.512, -9.489], [-3.96, 5.472, -9.454], [-5.773, 2.743, -7.867], [-1.924, 2.706, -7.676], [-0.006, 4.07, -7.68], [-3.835, 4.076, -7.626], [-3.871, 0.016, -5.733], [-5.782, 1.389, -5.87], [0.02, 0.003, -5.756], [-1.922, 1.346, -5.775], [-1.927, 2.725, -3.854], [-3.854, 4.088, -3.854], [-5.781, 2.725, -3.854], [0.0, 4.088, -3.854], [0.0, 0.0, -1.927], [-1.927, 1.362, -1.927], [-3.854, 0.0, -1.927], [-5.781, 1.362, -1.927], [-5.781, 2.725, 0.0], [0.0, 4.088, 0.0], [-1.927, 2.725, 0.0], [-3.854, 4.088, 0.0], [-3.854, 0.0, 1.927], [-5.781, 1.362, 1.927], [0.0, 0.0, 1.927], [-1.927, 1.362, 1.927], [-1.927, 2.725, 3.854], [-3.854, 4.088, 3.854], [-5.781, 2.725, 3.854], [0.0, 4.088, 3.854], [-0.002, 0.008, 5.81], [-1.925, 1.367, 5.782], [-3.845, -0.001, 5.794], [-5.776, 1.359, 5.752], [-3.844, 4.069, 7.692], [-0.011, 4.084, 7.72], [-5.801, 2.734, 7.693], [-1.919, 2.715, 7.742], [-3.816, 5.556, 9.539], [-5.794, 1.329, 9.491], [-1.83, 1.335, 9.668], [-7.524, 5.219, 9.814], [-6.008, 4.077, 10.675], [-4.656, 4.283, 11.34], [-2.483, 2.368, 11.633], [-4.273, 2.816, 11.812], [-0.367, 4.393, 12.02], [-1.921, 4.116, 12.325], [-7.548, 0.298, 12.49], [-4.753, 5.019, 12.754], [-7.388, 3.226, 12.862], [-2.219, 1.395, 13.122], [-5.538, 3.381, 13.882], [-2.952, 5.174, 13.894], [-0.434, 1.542, 13.947], [-3.749, 3.53, 14.664], [-6.302, 1.74, 14.677], [-1.227, 5.415, 14.816], [-6.367, 4.501, 15.19], [-3.782, 0.83, 15.233], [-1.19, 2.695, 15.277], [-5.538, 0.635, 16.089], [-2.98, 2.447, 16.102], [-0.407, 4.26, 16.136], [-2.202, 4.053, 16.97], [-7.315, 0.429, 16.951], [-4.754, 2.24, 16.944], [-4.761, 4.961, 17.489], [-2.196, 1.339, 17.491], [-7.315, 3.145, 17.498], [-2.986, 5.175, 18.344], [-0.408, 1.539, 18.333], [-5.535, 3.347, 18.343], [-3.751, 3.546, 19.191], [-1.197, 5.381, 19.153], [-6.312, 1.706, 19.146], [-3.726, 0.796, 19.788], [-1.184, 2.622, 19.76], [-6.31, 4.435, 19.75], [-5.541, 0.635, 20.558], [-2.971, 2.434, 20.618], [-0.427, 4.286, 20.527]]}}], "notes_on_the_results": {"notes": ["the chemical potentials given are in the middle of the range that the two crystals allow; the search could add or remove atoms at those, as if from a reservoir, and the interface energy includes what that gained; had the two crystals been their only source, with pure elements left over, the same cells would give about −1.9 J/m², or less if those elements reacted in turn", "at hole barriers under 0.22 eV the Fermi level is inside r²SCAN's own valence band, whose holes may hold the barrier up", "in its cell the two crystals have mixed, so the interface isn't abrupt: the barrier there is that of the mixed layer found, and not of the contact's own crystal and face, and the interface energy includes the heat of that reaction, as far as this thin cell and short search let it go"]}, "run_times": ["structure search with the learned potential PET-MAD, 2 runs (105 to 156 atoms): 656 to 708 s each on 16 vCPUs (Intel Xeon).", "r²SCAN relaxation in our DFT code (105 atoms): 302 s on 16 vCPUs (AMD EPYC).", "r²SCAN single point in our DFT code (105 atoms): 396 s on 16 vCPUs (AMD EPYC)."]}